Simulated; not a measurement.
{"series": "Core levels after a step on several surfaces: NH₃ dissociates at a bond to H", "what_changes": "the surface", "about": "These values are gathered from the members' own records, and the series may have further members that aren't given here. A pair of members is compared in the methods that have both. The methods disagree on it if two put it in opposite orders, each by more than any stated margin, and it's otherwise too close to tell if one is within that margin. Signs are counted likewise. A percentage is null where the mean size is within the margin. Agreement between methods doesn't show that they're right.", "quantities": [{"quantity": "N 1s binding energy from the Fermi level, in eV", "methods_and_checks": ["Plane-wave PAW DFT in VASP 6.6.1, as the difference of total energies with and without a core hole, corrected on a surface for the hole's periodic images. Each functional takes the same structure, which r²SCAN+rVV10 in our DFT code relaxed, mostly from a learned potential's proposal. Each element's binding energies are tied to one measured line, so the functionals' agreement on their size shows little, and it's their changes between members that test them. The runs have a frozen core, and on our test molecules r²SCAN's 2p shifts of Al, Si, P and S were on average 6 to 7% larger than all-electron PySCF's, by up to 0.6 eV, and some metals' were off by as large a share or more. A small shift whose initial- and final-state parts nearly cancel can be off by a larger one. A member with unlike atoms of an element gives the sort that its note names. Unless the quantity names an element, that atom can be of another element from one member to the next, as the one that binds comes first. Outside metals each face has its own zero, its vacuum level, so a change of binding energy between faces includes that of their potentials, and spectra wouldn't show it as it stands. Members can differ in their site and coverage, and their own records have the known errors."], "members": [{"member": "Mo(110), with half a layer of O in threefold hollows (2×1)", "note": "1s of N in NH2, bonded to 2 H, and to 2 Mo of the surface", "r²SCAN": 397.98, "RPBE": 398.05, "PBEsol": 398.14}, {"member": "Ru(0001), with a quarter layer of O in hcp hollows (2×2)", "note": "1s of N in NH2, bonded to 2 H, and to 2 Ru of the surface", "r²SCAN": 397.93, "RPBE": 398.02, "PBEsol": 398.11}, {"member": "W(110), with half a layer of O in threefold hollows (2×1)", "note": "1s of N in NH2, bonded to 2 H, and to 2 W of the surface; its sort is unchecked against measurements", "r²SCAN": 398.16, "RPBE": 398.24, "PBEsol": 398.3}, {"member": "bare Al(111)", "note": "1s of N in NH2, bonded to 2 H, and to 2 Al of the surface; its sort is unchecked against measurements", "r²SCAN": 398.57, "RPBE": 398.53, "PBEsol": 398.63}, {"member": "bare Co(0001)", "note": "1s of N in NH2, bonded to 2 H, and to 2 Co of the surface", "r²SCAN": 397.6, "RPBE": 397.73, "PBEsol": 397.82}, {"member": "bare Cu(100)", "note": "1s of N in NH2, bonded to 2 H, and to 2 Cu of the surface", "r²SCAN": 397.55, "RPBE": 397.61, "PBEsol": 397.67}, {"member": "bare Cu(110)", "note": "1s of N in NH2, bonded to 2 H, and to 2 Cu of the surface", "r²SCAN": 397.56, "RPBE": 397.63, "PBEsol": 397.69}, {"member": "bare Cu(111)", "note": "1s of N in NH2, bonded to 2 H, and to 2 Cu of the surface", "r²SCAN": 397.51, "RPBE": 397.58, "PBEsol": 397.65}, {"member": "bare Ir(111)", "note": "1s of N in NH2, bonded to 2 H, and to 2 Ir of the surface", "r²SCAN": 398.38, "RPBE": 398.47, "PBEsol": 398.54}, {"member": "bare Mo(110)", "note": "1s of N in NH2, bonded to 2 H, and to 2 Mo of the surface", "r²SCAN": 398.01, "RPBE": 398.06, "PBEsol": 398.13}, {"member": "bare Ni(111)", "note": "1s of N in NH2, bonded to 2 H, and to 2 Ni of the surface", "r²SCAN": 397.73, "RPBE": 397.79, "PBEsol": 397.87}, {"member": "bare Pd(111)", "note": "1s of N in NH2, bonded to 2 H, and to 2 Pd of the surface", "r²SCAN": 397.73, "RPBE": 397.8, "PBEsol": 397.88}, {"member": "bare Pt(111)", "note": "1s of N in NH2, bonded to 2 H, and to 2 Pt of the surface; its own record has a doubt", "r²SCAN": 398.32, "RPBE": 398.4, "PBEsol": 398.46}, {"member": "bare Rh(111)", "note": "1s of N in NH2, bonded to 2 H, and to 2 Rh of the surface", "r²SCAN": 398.05, "RPBE": 398.12, "PBEsol": 398.2}, {"member": "bare Ru(0001)", "note": "1s of N in NH2, bonded to 2 H, and to 2 Ru of the surface", "r²SCAN": 398.01, "RPBE": 398.08, "PBEsol": 398.15}, {"member": "bare Ta(110)", "note": "1s of N in NH2, bonded to 2 H, and to 3 Ta of the surface", "r²SCAN": 398.56, "RPBE": 398.57, "PBEsol": 398.65}, {"member": "bare Ti(0001)", "note": "1s of N in NH2, bonded to 2 H, and to 3 Ti of the surface; its sort is unchecked against measurements", "r²SCAN": 398.49, "RPBE": 398.45, "PBEsol": 398.54}, {"member": "bare TiN(100)", "note": "1s of N in NH2, bonded to 2 H, and to Ti of the surface; its own record has a doubt; its sort is unchecked against measurements", "r²SCAN": 397.38, "RPBE": 397.34, "PBEsol": 397.35}, {"member": "bare W(110)", "note": "1s of N in NH2, bonded to 2 H, and to 2 W of the surface; its sort is unchecked against measurements", "r²SCAN": 398.21, "RPBE": 398.27, "PBEsol": 398.34}], "agreement": {"margin": 0.1, "all methods": {"on_each_member's_sign": {"agree": 19, "disagree": 0}, "on_each_pair's_order": {"agree": 142, "disagree": 0, "too_close_to_tell": 29}}, "RPBE against r²SCAN": {"on_each_member's_sign": {"agree": 19, "disagree": 0}, "on_each_pair's_order": {"agree": 143, "disagree": 0, "too_close_to_tell": 28}, "mean_difference": 0.0532, "mean_absolute_difference_as_percent_of_the_mean_size": 0.0, "mean_absolute_difference_in_changes_between_members_as_percent_of_their_mean_size": 11.0}, "PBEsol against r²SCAN": {"on_each_member's_sign": {"agree": 19, "disagree": 0}, "on_each_pair's_order": {"agree": 143, "disagree": 0, "too_close_to_tell": 28}, "mean_difference": 0.126, "mean_absolute_difference_as_percent_of_the_mean_size": 0.0, "mean_absolute_difference_in_changes_between_members_as_percent_of_their_mean_size": 12.5}}}, {"quantity": "shift from the substrate's own line, of a surface atom that the species has changed, in eV", "methods_and_checks": ["Plane-wave PAW DFT in VASP 6.6.1, as the difference of total energies with and without a core hole, corrected on a surface for the hole's periodic images. Each functional takes the same structure, which r²SCAN+rVV10 in our DFT code relaxed, mostly from a learned potential's proposal. Each element's binding energies are tied to one measured line, so the functionals' agreement on their size shows little, and it's their changes between members that test them. The runs have a frozen core, and on our test molecules r²SCAN's 2p shifts of Al, Si, P and S were on average 6 to 7% larger than all-electron PySCF's, by up to 0.6 eV, and some metals' were off by as large a share or more. A small shift whose initial- and final-state parts nearly cancel can be off by a larger one. A member with unlike atoms of an element gives the sort that its note names. Unless the quantity names an element, that atom can be of another element from one member to the next, as the one that binds comes first. Outside metals each face has its own zero, its vacuum level, so a change of binding energy between faces includes that of their potentials, and spectra wouldn't show it as it stands. Members can differ in their site and coverage, and their own records have the known errors."], "members": [{"member": "Mo(110), with half a layer of O in threefold hollows (2×1)", "note": "3d5/2 of surface Mo bonded to O and 10 Mo, and to N of the species", "r²SCAN": 0.26, "RPBE": 0.21, "PBEsol": 0.2}, {"member": "Ru(0001), with a quarter layer of O in hcp hollows (2×2)", "note": "3d5/2 of surface Ru bonded to 9 Ru, and to N of the species", "r²SCAN": -0.21, "RPBE": -0.19, "PBEsol": -0.18}, {"member": "W(110), with half a layer of O in threefold hollows (2×1)", "note": "4f7/2 of surface W bonded to O and 10 W, and to N of the species; its sort is unchecked against measurements", "r²SCAN": 0.31, "RPBE": 0.27, "PBEsol": 0.27}, {"member": "bare Al(111)", "note": "2p3/2 of surface Al bonded to 9 Al, and to N of the species; its sort is unchecked against measurements", "r²SCAN": 0.4, "RPBE": 0.41, "PBEsol": 0.41}, {"member": "bare Co(0001)", "note": "2p3/2 of surface Co bonded to 9 Co, and to N of the species; its own record has a doubt", "r²SCAN": 0.03, "RPBE": -0.01, "PBEsol": -0.02}, {"member": "bare Cu(100)", "note": "2p3/2 of surface Cu bonded to 8 Cu, and to N of the species", "r²SCAN": -0.43, "RPBE": -0.41, "PBEsol": -0.4}, {"member": "bare Cu(110)", "note": "2p3/2 of surface Cu bonded to 7 Cu, and to N of the species", "r²SCAN": -0.5, "RPBE": -0.48, "PBEsol": -0.48}, {"member": "bare Cu(111)", "note": "2p3/2 of surface Cu bonded to 9 Cu, and to N of the species", "r²SCAN": -0.32, "RPBE": -0.3, "PBEsol": -0.29}, {"member": "bare GaAs(110)", "note": "2p3/2 of surface Ga bonded to 3 As, and to N of the species; its sort is unchecked against measurements", "r²SCAN": -0.29, "HSE06": -0.29, "PBEsol": -0.25}, {"member": "bare GaN(10-10)", "note": "2p3/2 of surface Ga bonded to 3 N, and to N of the species; the mean of 1 at 0.32 and 1 at 0.79 in r²SCAN; its sort is unchecked against measurements", "r²SCAN": 0.56, "HSE06": 0.63, "PBEsol": 0.52}, {"member": "bare Ge(100), with buckled dimers (p(2×2))", "note": "3d5/2 of surface Ge bonded to 3 Ge, and to N of the species", "r²SCAN": 0.25, "HSE06": 0.25, "PBEsol": 0.23}, {"member": "bare InAs(110)", "note": "3d5/2 of surface In bonded to 3 As, and to N of the species; its sort is unchecked against measurements", "r²SCAN": -0.3, "HSE06": -0.29, "PBEsol": -0.24}, {"member": "bare InP(110)", "note": "3d5/2 of surface In bonded to 3 P, and to N of the species; its sort is unchecked against measurements", "r²SCAN": -0.35, "HSE06": -0.35, "PBEsol": -0.29}, {"member": "bare Ir(111)", "note": "4f7/2 of surface Ir bonded to 9 Ir, and to N of the species", "r²SCAN": -0.18, "RPBE": -0.18, "PBEsol": -0.18}, {"member": "bare Mo(110)", "note": "3d5/2 of surface Mo bonded to 10 Mo, and to N of the species", "r²SCAN": -0.06, "RPBE": -0.09, "PBEsol": -0.09}, {"member": "bare Ni(111)", "note": "2p3/2 of surface Ni bonded to 9 Ni, and to N of the species; its own record has a doubt", "r²SCAN": 0.18, "RPBE": 0.17, "PBEsol": 0.17}, {"member": "bare Pd(111)", "note": "3d5/2 of surface Pd bonded to 9 Pd, and to N of the species", "r²SCAN": 0.42, "RPBE": 0.37, "PBEsol": 0.37}, {"member": "bare Pt(111)", "note": "4f7/2 of surface Pt bonded to 9 Pt, and to N of the species; its own record has a doubt", "r²SCAN": 0.32, "RPBE": 0.26, "PBEsol": 0.25}, {"member": "bare Rh(111)", "note": "3d5/2 of surface Rh bonded to 9 Rh, and to N of the species", "r²SCAN": 0.01, "RPBE": -0.02, "PBEsol": -0.03}, {"member": "bare Ru(0001)", "note": "3d5/2 of surface Ru bonded to 9 Ru, and to N of the species", "r²SCAN": -0.13, "RPBE": -0.13, "PBEsol": -0.11}, {"member": "bare Ta(110)", "note": "4f7/2 of surface Ta bonded to 10 Ta, and to N of the species", "r²SCAN": 0.51, "RPBE": 0.48, "PBEsol": 0.48}, {"member": "bare Ti(0001)", "note": "2p3/2 of surface Ti bonded to H and 9 Ti, and to N of the species; its sort is unchecked against measurements", "r²SCAN": 0.12, "RPBE": 0.12, "PBEsol": 0.11}, {"member": "bare TiN(100)", "note": "2p3/2 of surface Ti bonded to 5 N, and to N of the species; its own record has a doubt; its sort is unchecked against measurements", "r²SCAN": 0.68, "RPBE": 0.57, "PBEsol": 0.54}, {"member": "bare W(110)", "note": "4f7/2 of surface W bonded to 10 W, and to N of the species; its sort is unchecked against measurements", "RPBE": -0.09}, {"member": "bare rutile TiO₂(110)", "note": "2p3/2 of surface Ti bonded to 5 O, and to N of the species; its own record has a doubt. Its energy was slow to settle, probably as electrons drifted into a level that the hole pulls down, so every functional's value may include some or all of that transfer.", "HSE06": -0.02, "PBEsol": 0.1}, {"member": "bare α-Al₂O₃(0001)", "note": "2p3/2 of surface Al bonded to 3 O, and to N of the species", "r²SCAN": -0.61, "HSE06": -0.56, "PBEsol": -0.48}, {"member": "bare β-Ga₂O₃(010)", "note": "2p3/2 of surface Ga bonded to 3 O, and to N of the species; the mean of 1 at -0.07 and 1 at 0.74 in r²SCAN; its sort is unchecked against measurements", "r²SCAN": 0.33, "HSE06": 0.31, "PBEsol": 0.37}]}, {"quantity": "N 1s binding energy from the clean face's vacuum level, in eV", "methods_and_checks": ["Plane-wave PAW DFT in VASP 6.6.1, as the difference of total energies with and without a core hole, corrected on a surface for the hole's periodic images. Each functional takes the same structure, which r²SCAN+rVV10 in our DFT code relaxed, mostly from a learned potential's proposal. Each element's binding energies are tied to one measured line, so the functionals' agreement on their size shows little, and it's their changes between members that test them. The runs have a frozen core, and on our test molecules r²SCAN's 2p shifts of Al, Si, P and S were on average 6 to 7% larger than all-electron PySCF's, by up to 0.6 eV, and some metals' were off by as large a share or more. A small shift whose initial- and final-state parts nearly cancel can be off by a larger one. A member with unlike atoms of an element gives the sort that its note names. Unless the quantity names an element, that atom can be of another element from one member to the next, as the one that binds comes first. Outside metals each face has its own zero, its vacuum level, so a change of binding energy between faces includes that of their potentials, and spectra wouldn't show it as it stands. Members can differ in their site and coverage, and their own records have the known errors."], "members": [{"member": "bare GaAs(110)", "note": "1s of N in NH2, bonded to 2 H, and to Ga of the surface; its sort is unchecked against measurements", "r²SCAN": 401.86, "HSE06": 401.82, "PBEsol": 401.94}, {"member": "bare GaN(10-10)", "note": "1s of N in NH2, bonded to 2 H, and to 2 Ga of the surface; its sort is unchecked against measurements", "r²SCAN": 403.62, "HSE06": 403.62, "PBEsol": 403.7}, {"member": "bare Ge(100), with buckled dimers (p(2×2))", "note": "1s of N in NH2, bonded to 2 H, and to Ge of the surface", "r²SCAN": 402.56, "HSE06": 402.53, "PBEsol": 402.57}, {"member": "bare InAs(110)", "note": "1s of N in NH2, bonded to 2 H, and to In of the surface; its sort is unchecked against measurements", "r²SCAN": 401.43, "HSE06": 401.4, "PBEsol": 401.53}, {"member": "bare InP(110)", "note": "1s of N in NH2, bonded to 2 H, and to In of the surface; its sort is unchecked against measurements", "r²SCAN": 401.53, "HSE06": 401.48, "PBEsol": 401.63}, {"member": "bare rutile TiO₂(110)", "note": "1s of N in NH2, bonded to 2 H, and to Ti of the surface", "r²SCAN": 403.52, "HSE06": 403.6, "PBEsol": 403.54}, {"member": "bare α-Al₂O₃(0001)", "note": "1s of N in NH2, bonded to 2 H, and to Al of the surface", "r²SCAN": 402.35, "HSE06": 402.33, "PBEsol": 402.44}, {"member": "bare β-Ga₂O₃(010)", "note": "1s of N in NH2, bonded to 2 H, and to 2 Ga of the surface; its sort is unchecked against measurements", "r²SCAN": 405.3, "HSE06": 405.35, "PBEsol": 405.33}], "agreement": {"margin": 0.1, "all methods": {"on_each_member's_sign": {"agree": 8, "disagree": 0}, "on_each_pair's_order": {"agree": 26, "disagree": 0, "too_close_to_tell": 2}}, "HSE06 against r²SCAN": {"on_each_member's_sign": {"agree": 8, "disagree": 0}, "on_each_pair's_order": {"agree": 26, "disagree": 0, "too_close_to_tell": 2}, "mean_difference": -0.005, "mean_absolute_difference_as_percent_of_the_mean_size": 0.0, "mean_absolute_difference_in_changes_between_members_as_percent_of_their_mean_size": 3.4}, "PBEsol against r²SCAN": {"on_each_member's_sign": {"agree": 8, "disagree": 0}, "on_each_pair's_order": {"agree": 26, "disagree": 0, "too_close_to_tell": 2}, "mean_difference": 0.0637, "mean_absolute_difference_as_percent_of_the_mean_size": 0.0, "mean_absolute_difference_in_changes_between_members_as_percent_of_their_mean_size": 2.8}}}]}